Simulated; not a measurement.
{"formula": "Ta3Pd2", "space_group": "I4/mmm", "property": "optical response and colour of a metal", "method": {"name": "r²SCAN", "program": "dft", "known_error": "In our tests on 21 metals, its reflectance near 633 nm missed the measured one by 4 percentage points in the median, but by 19 to 28 in copper, TiN and AuAl₂, and in an earlier test by 38 in VN."}, "notes": ["The spectrum is that of independent particles, without local fields or spin–orbit coupling. The free electrons' damping isn't calculated, but taken as 0.1 eV. The transitions between bands are smeared by 0.1 eV, and their lifetimes, which would smooth peaks and dips, are left out.", "A reflectance is a flat surface's at normal incidence, and the colour is that of its mirror reflection in daylight. They and ε are means over polarisations. The film is free-standing and has that mean ε, and the sunlight is AM1.5G. The sphere is far smaller than the wavelength, and a value for a range is a mean over photon energy. The dip is the lowest clear local minimum from 390 to 750 nm, and its place is only rough.", "The lowest plasmon is taken as the first energy at which ε₁ rises through zero with an ε₂ under 2, or under 5 if that zero is sharp. The strongest peak of energy loss can lie far higher. Over 8 eV ε₁ often grazes zero, so the plasmon can be many eV wide, and another zero could have counted. Its energy hasn't been tested against measurement."], "values": {"unscreened_plasma_energy_of_free_electrons_eV": 5.1, "least_unscreened_plasma_energy_over_polarisations_eV": 3.42, "polarisation_of_plasmon_and_onset": "across c", "lowest_plasmon_eV": 16.13, "interband_onset_eV": null, "reflectance_percent": {"450 nm": 52, "550 nm": 50, "633 nm": 53, "650 nm": 53}, "permittivity_at_633_nm": {"ε1": 4.9, "ε2": 18}, "dip_in_reflectance": {"wavelength_nm": 480, "reflectance_percent": 50}, "interband_ε2": {"0.5 eV": 51, "0.75 eV": 47, "1 eV": 33, "1.25 eV": 26, "1.5 eV": 17, "2 eV": 18, "3 eV": 21, "5 eV": 13}, "colour_CIELAB": {"L*": 76, "a*": 2, "b*": -1, "C*": 3}, "sunlight_absorbed_by_an_opaque_piece_percent": 41, "daylight_through_a_10_nm_film_percent": 23, "width_of_hyperbolic_range_eV": 0.0, "absorption_of_a_small_sphere_in_water_um2_per_um3": {"400 to 700 nm": 11, "700 to 1350 nm": 4.9}, "mean_interband_ε2_from_800_to_2500_nm": 34}, "structure": {"cell": {"a": 3.279, "c": 15.525}, "sites": [["Ta", "2a", 0, 0, 0], ["Ta", "4e", 0, 0, 0.3923], ["Pd", "4e", 0, 0, 0.1984]], "relaxed_in": "r²SCAN", "starting_structure": "a calculated one from the Open Quantum Materials Database"}, "ground_state": {"method": "r²SCAN", "program": "dft", "energy_above_hull_meV_per_atom": 2, "magnetic_order": "none"}, "notes_on_the_results": {"notes": ["The free electrons' plasma energy is 5.10 eV (5.8 across c and 3.4 along c). The plasmon is given for light polarised across c, where the crystal conducts best. That polarisation's ε₁ first rises through zero at 2.14 eV, but with an ε₂ of 16 that is too damped to count as a plasmon. The lowest zero that is sharp, or has little loss, is the plasmon at 16.13 eV.", "Up to 8 eV, the mean ε₂ of the transitions between bands has a local peak of 23 at 2.8 eV. For light polarised across c, the ε₂ of the transitions between bands is already over 1 at 0.3 eV, the lowest energy that is looked at, so no onset is given. A clear window, in which it stays under 1 just above the plasmon, is looked for only where the plasmon lies under 5 eV.", "At 633 nm, by axis, ε is −2.2 + 18i across c and 19 + 19i along c. Depending on the polarisation, it reflects 55% across c and 49% along c, a contrast of 6 points.", "The absorption of a small sphere of it in water has no strong, clear peak between 0.5 and 5 eV, but rises to 45 μm² per μm³ by 5 eV. The sphere's plasmon needs ε₁ near −3.5 and a small ε₂.", "From 0.95 eV to 2.14 eV, ε₁ is negative for one polarisation and positive for another, and that is the widest of several such stretches. But to count as hyperbolic it has to be larger in size than ε₂ in both, and no such range is 0.05 eV wide. Within that stretch it comes nearest at 1.40 eV, where ε is −17 + 25i across c and 11 + 13i along c."]}, "run_times": {"this_property": ["r²SCAN single point with independent-particle optics (5 atoms, 800 k-points, 51 empty bands): 4.3 min on 4 vCPUs (AMD EPYC)."]}}